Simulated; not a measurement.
{"formula": "BaBe(PO4)F", "space_group": "Cc", "property": "lattice thermal conductivity", "of": {"temperature_K": 600}, "method": {"name": "the phonons' Boltzmann equation with three-phonon, four-phonon and isotope scattering, and wave-like tunnelling between branches, on forces from r²SCAN", "program": "The DFT code, phono3py 4.13 and FourPhonon 1.3, with our own scripts for the force constants", "known_error": "In our test of r²SCAN near 300 K on 7 crystals with such strongly damped phonons, it was typically a factor of 1.4 from the measured value, and mostly too low."}, "notes": ["The conductivity is a mean over directions, for the perfect lattice as it is at 0 K, whether or not that survives to this temperature.", "The force constants were fitted to the forces in 142 randomly displaced supercells, with Born charges found by perturbation theory with r²SCAN.", "The strongest bonds set the cubic forces' share, which says little of a loosely held atom.", "The carriers' medians are weighted by the heat that each mode carries, and that of the free path needn't be the product of the other two. These medians follow whichever modes still carry the heat, so more scattering can raise them.", "Branches are counted from the lowest at each wavevector.", "The phonons' mesh has 490 wavevectors, and a listed mode's share of the heat is that of all its equivalent wavevectors together. The modes nearest Γ also stand for the longer waves that the mesh misses, so their shares, and those of the lowest frequencies, depend on the mesh. The four-phonon rates are sampled at random, so the lifetime and share of a mode that is scattered mostly that way can be far off.", "Tunnelling between branches is in the conductivity, and is left out of the shares of the heat and of the medians.", "An element's sites are numbered in the order in which the structure lists them.", "Wavevectors q are in the reciprocal axes of the conventional cell.", "The remaining notes are on the crystal's structure and ground state.", "The gap in r²SCAN is typically 20 to 30% too narrow, by our tests."], "caution": "Some of these results are doubtful; see the notes after them.", "structure": {"cell": {"a": 6.888, "b": 6.891, "c": 9.053, "beta": 111.98}, "sites": [["Ba", "4a", 0, 0.1255, 0], ["Be", "4a", 0.0933, 0.3831, 0.6643], ["P", "4a", 0.4303, 0.1362, 0.8349], ["O", "4a", 0.0075, 0.4354, 0.8029], ["O", "4a", 0.0871, 0.2067, 0.3406], ["O", "4a", 0.2148, 0.1767, 0.7023], ["O", "4a", 0.3985, 0.1256, 0.9951], ["F", "4a", 0.2468, 0.4558, 0.153]], "relaxed_in": "r²SCAN", "starting_structure": "a measured one from the Crystallography Open Database"}, "values": {"conductivity_W_per_m_K": 1.3, "conductivity_by_axis_W_per_m_K": {"a": 1.1, "b": 1.1, "c": 1.6}, "principal_conductivities_W_per_m_K": [1.1, 1.1, 1.7], "isotopically_pure_conductivity_W_per_m_K": 1.3, "conductivity_in_100_nm_grains_W_per_m_K": 1.2, "conductivity_by_axis_within_one_100_nm_grain_W_per_m_K": {"a": 1.1, "b": 1.0, "c": 1.6}, "frequency_below_which_heat_is_carried_in_100_nm_grains_cm-1": {"50%": 82, "90%": 555}, "percent_of_heat_by_the_lowest_three_branches_in_100_nm_grains": 48, "lattice_thermal_diffusivity_mm2_per_s": 0.46, "isochoric_heat_capacity_MJ_per_m3_K": 2.88, "heat_carriers": {"median_free_path_nm": 2.2, "median_speed_km_per_s": 2.0, "median_lifetime_ps": 1.4, "percent_of_heat_capacity_that_carries_half_the_heat": 1.8}, "frequency_below_which_heat_is_carried_cm-1": {"50%": 67, "90%": 550}, "percent_of_heat_by_frequency_cm-1": {"0 to 100": 58, "100 to 200": 9, "200 to 300": 5, "300 to 400": 10, "400 to 500": 6, "500 to 600": 8, "over 600": 4}, "percent_of_heat_by_branch": {"1": 15, "2": 20, "3": 17, "4": 2, "5": 2, "6": 1, "7 to 48": 42}, "modes_that_carry_the_most_heat": [{"branch": 3, "at": "q = (1/7, 0, 0)", "equivalent_wavevectors": 2, "frequency_cm-1": 40, "speed_km_per_s": 5.2, "lifetime_ps": 6.3, "percent_of_heat": 3.0}, {"branch": 3, "at": "q = (0, 1/7, 0)", "equivalent_wavevectors": 2, "frequency_cm-1": 32, "speed_km_per_s": 4.3, "lifetime_ps": 8.4, "percent_of_heat": 2.7}, {"branch": 3, "at": "q = (0, 0, 1/5)", "equivalent_wavevectors": 2, "frequency_cm-1": 48, "speed_km_per_s": 5.2, "lifetime_ps": 5.0, "percent_of_heat": 2.5}, {"branch": 2, "at": "q = (0, 1/7, 0)", "equivalent_wavevectors": 2, "frequency_cm-1": 22, "speed_km_per_s": 3.1, "lifetime_ps": 11, "percent_of_heat": 1.9}, {"branch": 3, "at": "q = (1/7, 0, −1/5)", "equivalent_wavevectors": 2, "frequency_cm-1": 46, "speed_km_per_s": 4.8, "lifetime_ps": 4.2, "percent_of_heat": 1.8}, {"branch": 2, "at": "q = (1/7, 0, 0)", "equivalent_wavevectors": 2, "frequency_cm-1": 24, "speed_km_per_s": 3.3, "lifetime_ps": 9.4, "percent_of_heat": 1.8}, {"branch": 2, "at": "q = (0, 1/7, 1/5)", "equivalent_wavevectors": 4, "frequency_cm-1": 32, "speed_km_per_s": 2.9, "lifetime_ps": 6.7, "percent_of_heat": 1.7}, {"branch": 2, "at": "q = (0, 0, 1/5)", "equivalent_wavevectors": 2, "frequency_cm-1": 27, "speed_km_per_s": 3.2, "lifetime_ps": 8.5, "percent_of_heat": 1.7}], "heat_capacity_weighted_anharmonic_linewidth_percent_of_frequency": 4.5, "cubic_forces_at_classical_thermal_displacements_percent_of_harmonic": 20, "four_phonon_percent_of_heat_carrying_phonons_scattering": 18, "tunnelling_percent_of_conductivity": 35}, "ground_state": {"method": "r²SCAN", "program": "dft", "energy_above_hull_meV_per_atom": 0, "magnetic_order": "none"}, "notes_on_the_results": {"notes": ["The direction of the lowest principal value lies along b.", "The conductivity would be 16% higher without four-phonon scattering, and unchanged in the relaxation-time approximation.", "Our own correction for the longest sound waves, which phono3py's mesh samples poorly, gives 9% of the conductivity.", "The grains' walls are taken to scatter every phonon. The conductivity in grains includes 0.46 W/(m K) of tunnelling, which was calculated again with the walls' scattering added to the modes' widths. The values by axis within one grain include tunnelling.", "Tunnelling isn't calculated again for the mean values without four-phonon scattering and with one isotope of each element, but is held at 0.46 W/(m K).", "By the fitted force constants, the lowest optical mode at Γ is 72 cm⁻¹, with 40% of its kinetic energy on Ba, 39% on O (17% on O3 and 15% on O1) and 11% on P; and the lowest mode of the waves that double the cell, at q = (0, 0, 1/2), is 52 cm⁻¹, moving the atoms mostly along a, with 56% of its kinetic energy on Ba, 25% on O and 10% on P. A mode can be low because its atoms are heavy, so these shares needn't show which atom is held most loosely.", "At 600 K its phonons are strongly damped. Heat then also shifts their frequencies, which is left out, and can change the value by a third or more.", "A separate calculation of its harmonic spectrum, by frozen waves, found no imaginary mode at its own wavevectors.", "The remaining notes are on the crystal's structure and ground state.", "The crystal's relaxation began in space group P1 with 16 atoms in the primitive cell, and ended within 0.03 Å of the higher symmetry of space group Cc."]}, "run_times": {"this_property": ["Drawing of randomly displaced supercells: 3 s on 4 vCPUs (Intel Xeon).", "r²SCAN single point, 40 runs: from 15 s to 22 s (both of those: 48 atoms, 2×2×2 k-mesh) on 4 vCPUs (AMD EPYC), summing to 12 min.", "r²SCAN single point, 106 runs: from 6 s (64 atoms, 2×2×2 k-mesh) to 16 s (80 atoms, 2×2×2 k-mesh) on 16 vCPUs (AMD EPYC), summing to 18 min.", "r²SCAN DFPT permittivity and Born charges with their ground state (16 atoms, 48 k-points, further k-points of its own for the field's response): 16 s on 16 vCPUs (AMD EPYC).", "phono3py and FourPhonon, phonon Boltzmann transport with three-phonon scattering and randomly sampled four-phonon processes, after a fit of force constants to given forces (16 atoms, 490 three-phonon q-points): 11 min on 16 vCPUs (AMD EPYC).", "Together these used 8.7 vCPU-hours."]}}